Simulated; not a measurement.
{"formula": "SrMg5Ga2", "space_group": "Immm", "property": "Bader charges", "method": {"name": "r²SCAN, with Bader's analysis of the density", "program": "our DFT code", "known_error": "In our tests on over 100 crystals, our DFT code's and VASP's mean charges of an element differed by 0.01 e in the median, and by about 0.3 e at most, in perchlorates, where our DFT code's match a calculation with all the electrons."}, "notes": ["A Bader charge is not an oxidation state: in a salt it's usually smaller, and in an alloy it also counts how the atoms share the space.", "Our own script averages the atoms' charges, and gives any maximum of the density on a bond between two like atoms of a non-metal or metalloid to those atoms.", "Electrons between the atoms, as in an electride, count as an atom's unless the density has a maximum there."], "structure": {"cell": {"a": 4.436, "b": 8.226, "c": 10.525}, "sites": [["Sr", "2a", 0, 0, 0], ["Mg", "2d", 0.5, 0, 0.5], ["Mg", "8l", 0, 0.1823, 0.3413], ["Ga", "4j", 0.5, 0, 0.2403]], "relaxed_in": "r²SCAN", "starting_structure": "a calculated one from the Alexandria database"}, "values": {"mean_charges_e": {"Sr": 1.35, "Mg": 1.09, "Ga": -3.41}, "mean_basin_volumes_Å3": {"Sr": 22.5, "Mg": 12.7, "Ga": 53.2}}, "ground_state": {"method": "r²SCAN", "program": "our DFT code", "energy_above_hull_meV_per_atom": 0, "magnetic_order": "none"}, "run_times": {"this_property": ["Our DFT code, r²SCAN single point with Bader charges (8 atoms, 540 k-points): 25 s on 4 vCPUs (AMD EPYC)."]}}